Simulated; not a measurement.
{"formula": "Rb2Yb2SbP", "space_group": "P4mm", "property": "Mössbauer parameters", "of": {"nucleus": "121Sb"}, "method": {"name": "r²SCAN+rVV10", "program": "dft", "known_error": "In our tests its isomer shifts missed 16 measured ones by 0.5 mm/s on average, and its quadrupole couplings missed 83 measured ones of various elements, three of them Sb's, by 10% in the median."}, "notes": ["The parameters are for atoms at rest. Velocities are for the γ ray of 37.13 keV. The coupling is eQVzz, for the ground level's tabulated quadrupole moment Q of −543 mb (Stone, IAEA, INDC(NDS)-0833, 2021).", "The isomer shift is against InSb, from the density at the nucleus by a straight line that is fitted to the measured shifts of 16 sites. In our tests that line put InSb itself at +0.47 mm/s, and not at zero. How well it ranks similar crystals hasn't been tested.", "Spin–orbit coupling is left out, which can move the gradients at and beside Yb and Sb. In our tests it moved some heavy elements' by next to nothing, and Bi's in Bi₂Se₃ by over half.", "The remaining notes are on the crystal's structure and ground state.", "r²SCAN binds trivalent Yb too weakly, by about 0.6 eV for each Yb atom beyond its usual error, and divalent YbCl₂ by 0.4, in our tests against measurement.", "r²SCAN puts ytterbium's filled 4f states too high, so the real gap may be much wider than r²SCAN's.", "With spin–orbit coupling a gap in r²SCAN+rVV10 is usually too narrow, so it needn't be nearer the real one than the gap without."], "structure": {"cell": {"a": 5.086, "c": 8.225}, "sites": [["Rb", "1a", 0, 0, 0], ["Rb", "1b", 0.5, 0.5, 0.2578], ["Yb", "2c", 0.5, 0, 0.6508], ["Sb", "1a", 0, 0, 0.4344], ["P", "1b", 0.5, 0.5, 0.809]], "relaxed_in": "r²SCAN+rVV10", "starting_structure": "a calculated one from the Open Quantum Materials Database"}, "values": {"sites": {"Sb": {"isomer_shift_mm_per_s": 1.42, "quadrupole_coupling_mm_per_s": -3.43, "Vzz_1e21_V_per_m2": 7.81, "asymmetry": 0, "Vzz_axis": "along c"}}}, "ground_state": {"method": "r²SCAN+rVV10", "program": "dft", "energy_above_hull_meV_per_atom": 103, "magnetic_order": "none"}, "notes_on_the_results": {"notes": ["By Löwdin's projections, Sb's valence shell holds 1.48 s and 4.19 p electrons, of which the p orbital along the axis of Vzz holds 1.36 electrons, and the two across it 1.42 each on average. These counts move charge from anions to cations, so they compare only between sites with like neighbours, and to about 0.03 electron. In our tests an imbalance of under 0.2 electron followed the gradient poorly. In a few test crystals an s electron was worth about −19 mm/s of shift, and a p electron +1.", "The remaining notes are on the crystal's structure and ground state.", "Spin–orbit coupling takes the ground state's density of states at the Fermi level from 0.00 to 10.20 per eV per atom."]}, "run_times": {"this_property": ["r²SCAN+rVV10 single point with electric field gradients (6 atoms, 192 k-points): 30 s on 4 vCPUs (Intel Xeon).", "r²SCAN+rVV10 single point (6 atoms, 192 k-points): 39 s on 4 vCPUs (Intel Xeon).", "Together these used 4.6 vCPU-minutes."]}}